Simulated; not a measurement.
{"film": "amorphous InGaZnO₄ of low density (5.24 g/cm³)", "defect": "one added H", "series": "Added H atoms in amorphous InGaZnO₄ of low density (5.24 g/cm³), from site to site", "method": "Plane-wave PAW DFT in our DFT code, at the one k-point (¼, ¼, ¼) and at the film's own fixed lattice. r²SCAN found the structures, with the middle of a smooth cutoff at 330 eV in the searches and then at 540 eV. HSE06, DD-PBE0 and HISS are single points at those structures, at 510 eV. DD-PBE0 has 1/ε∞ = 0.307 of exact exchange, by the film's calculated ε∞, and HISS is a double range-separated hybrid. An even number of electrons was relaxed without spin, and then tested for a lower magnetic state in r²SCAN, but in the hybrids only at saddles with a narrow gap. \"HSE06, relaxed\" is no single point, but has each structure converged again in HSE06. At each charge DFT relaxed starting structures about the site, and for a full shell that stayed there a learned potential proposed more. The lowest form at the site was taken, which needn't be the lowest in the cell. Where hops were searched, it then settled, step by step, into any lower minimum that it reaches with its electrons kept, either over less than 0.2 eV or, if that minimum is no hop away, by a way no higher than its lowest hop. Values are for the settled form unless they say otherwise. H was searched throughout one sphere, of radius 3.5 Å about an O, so its forms lie at different places. At +1 it's a hydroxyl. At −1 it was searched as H⁻ on metal, and separately as a hydroxyl beside two electrons that metals trap within 4.2 Å of the H, and a level takes the lower of those in each method unless it says otherwise. That second search mostly began by drawing two metals together as the O between them made way. It had no learned potential, hops or settling, so how fast its form arises is unknown, and charge 0 wasn't started from it. A formation energy has the Fermi level at the conduction edge, counts O from ½O₂ and H from ½H₂ at rest, and has Kumagai and Oba's correction for a charge's images. A level (q/q′) is the Fermi level at which those charges tie. Levels are counted from the same method's conduction edge in the perfect cell, with its atoms at rest, so a negative one is in the gap and a positive one in the band. That edge is at Γ, from a 2×2×2 mesh. Electrons that spread over more than a quarter of the atoms are the band's, and give no value. Atoms' shares and charges, lengths and harmonic wavenumbers are r²SCAN's. A free energy adds the ideal gas and three modes for each atom that comes or goes, and no other change in the film's vibrations or edges. To see whether the glass itself had relaxed, each full shell's form was undone, with any missing O put back in the best of up to 25 holes. A form one hop away wasn't, and may include such a gain. It's the end of one of the lowest few hops, and others may end lower. In, Ga and Zn count as bonded to O within 2.65, 2.35 and 2.5 Å, and to H within 2.45, 2.2 and 2.25. A bond to O is broken or made if it passes that by 0.15 Å on both sides. Coordinates are in Å from the O, the vacant site, the H or the middle of two H.", "film's_making": "The film is modelled by 8 cubic, periodic and stoichiometric cells of 168 atoms, with no surface and no hydrogen of their own. A learned potential cooled each from a melt, at 10 K/ps from 1,900 to 700 K, in a swollen box that it then released, which left it less dense, with wider voids. r²SCAN relaxed the cells to zero pressure, though a cube keeps a shear stress of about 1 GPa, and aged them: it put a vacancy (neutral, and +2) or a proton at each O, or a hydride beside each metal atom, relaxed, undid that and relaxed again, and kept any form that was over 0.04 eV lower with no O–O or metal–metal bond. A wider search can still find lower ones. A sputtered or ALD film isn't made so, and its structure may differ.", "known_errors": "At 34 sites r²SCAN's search was repeated with twice the effort and another seed. Of their 60 forms, 49 kept their energy within 0.05 eV. Seven came out lower, by up to 0.4 eV (about 30% of r²SCAN's gap), and four higher, by up to 0.75. Forms in five compositions were relaxed again in cells eight times as large, in r²SCAN at the lower cutoff and with no new search. Some bare vacancies then gave their electrons to the band, and fell by 0.4 to 1.5 eV (30% of r²SCAN's gap or more), so the small cell can hold forms that a film wouldn't. They were all three neutral ones whose filled level lay within 0.3 eV of the conduction edge, three of 13 from there to 0.7, and seven of nine at +1 within 0.6, but none of 13 deeper forms. With electrons kept at the defect, 39 levels moved by 0.05 eV (root mean square; 4% of that gap), and 81 formation energies by 0.06, but 20 others, in which more than five atoms move over 0.5 Å, by 0.18 (15%). At the same structures, 16 r²SCAN levels differed in VASP by 0.04 eV, and 40 formation energies by 0.07 (root mean squares; 3 and 5% of the gap). From each method's conduction edge, 29 levels lay on average 0.57 eV higher in r²SCAN than in the RPA with G₀W₀'s edge, and 0.40 higher in HSE06 (19 and 14% of G₀W₀'s gap). DD-PBE0's and HISS's differed from the RPA's by 2 and 5% of it (root mean squares), though their gaps are 17% wider. Those tests were made before the hydroxyl was searched at −1. With about twice the starts its energy stayed within 0.05 eV at 17 of 24 sites, fell at six, by up to 0.3 eV (about 25% of r²SCAN's gap), and rose at one, by 0.4. A site then also starts from the whole cell's other minima, which lowered about one in eight, by a median of 0.3 eV and up to 1.2. Others may be missed by as much. In cells eight times as large, 20 forms with two electrons trapped beside one H were relaxed again too. Five of the nine whose filled level lay over r²SCAN's conduction edge or within 0.3 eV of it gave them to the band, but none of 11 deeper ones. With their electrons kept, their levels moved by 0.05 eV (root mean square; 3% of r²SCAN's gap). With the hydroxyl, 13 r²SCAN levels differed in VASP by 0.02 eV (2% of the gap), and 11 lay on average 0.57 eV over the RPA's, HSE06's 0.36 over, DD-PBE0's 0.04 under and HISS's 0.06 over (19, 12, 1 and 2% of G₀W₀'s gap). The correction for images puts its whole charge at the H, which by a model of two point charges lowers its level by about 0.02 eV.", "lab_check": "We found no measured thermodynamic level or formation energy of this defect in an amorphous film, so those and their trends with composition are unchecked. r²SCAN and HSE06 make H a shallow donor in crystalline ZnO, In₂O₃ and β-Ga₂O₃, as H or muonium is observed to be, while DD-PBE0 and HISS put its (+1/−1) level 0.3 eV under β-Ga₂O₃'s conduction edge. In dense amorphous InGaZnO₄ each method makes the lowest H⁺ stabler than the lowest H⁻ up to the conduction edge, in all eight cells, and in HSE06 no neutral atom was stable at any of 58 sites, as measured carriers and muons imply. A hydroxyl beside two trapped electrons, which was searched after that check, is stabler than the cell's lowest H⁺ at the edge in one of them in DD-PBE0 and HISS, and in none in r²SCAN or HSE06. With no bar set, H⁻'s filled level there (at the 50 or so sites where it stood out from the valence band) was on average 27% shallower in HSE06 than a measured state that grows with H but may be OH's, and 3 to 6% deeper in HISS and DD-PBE0. Five of hydrogen's harmonic wavenumbers in crystalline ZnO and In₂O₃ were 5.3% from measured ones in r²SCAN (root mean square, with the stretches' anharmonicity taken out), which just misses our bar of 5%. HSE06's gap of amorphous InGaZnO₄ is 21% under measured ones, and DD-PBE0's and HISS's are 8 to 9% over.", "cell": {"atoms": "In24 Ga24 Zn24 O96", "side_Å": 13.19, "film's_density_g/cm³": 5.24}, "site": "cell 5, site 109, an O that was chosen at random, apart from its cell's others", "cell's_gap_eV": {"r²SCAN": 1.35, "HSE06": 2.49, "DD-PBE0": 3.74, "HISS": 3.38, "HSE06, relaxed": 2.54}, "calculated_static_permittivity_in_the_correction": 10.0, "charges": [{"charge": "+1", "starting_structures": "51, of which 9 went to another place or bonding", "hydrogen_is": "a hydroxyl", "hydrogen": [{"nearest_O_Å": 0.974, "next_O_Å": 2.39, "between_those_O_Å": 2.84, "nearest_O's_metals": "Ga at 1.94 Å (4 O), Zn at 2.11 Å (4 O), In at 2.24 Å (6 O)", "Bader_charge_e": 0.62}], "from_the_chosen_site_Å": 2.52, "film's_change": {"furthest_move": "O by 0.39 Å"}, "atoms_within_3.5_Å_xyz": "H 0.00 0.00 0.00; O -0.38 0.90 -0.05; Ga -1.45 0.77 -1.66; O -0.44 -0.83 2.20; O -1.16 -1.04 -1.92; O 1.80 -0.17 -1.69; Zn 1.18 2.27 0.35; In -1.08 1.17 2.06; Zn 0.58 -1.38 -2.77; Zn -2.20 -1.60 2.02; O -2.98 0.20 1.62; O 0.03 3.02 1.74; O 1.40 2.86 -1.44", "H's_wavenumbers_cm⁻¹": [3638, 1025, 662], "formation_energy_eV": {"r²SCAN": -0.86, "HSE06": -0.66, "DD-PBE0": -0.16, "HISS": -0.32, "HSE06, relaxed": -0.63}, "of_which_the_images'_correction_in_r²SCAN_eV": 0.15, "to_add_for_a_free_energy_eV": {"for its H, against 0.05 bar of H₂": {"100 °C": 0.45, "250 °C": 0.57}}}, {"charge": "0", "searched_without": "any start from the hydroxyl beside trapped electrons, which with one electron may be a form too, and the lowest", "starting_structures": "2, of which 1 trapped their charge elsewhere in the film and 1 gave electrons to the conduction band", "no_form": "r²SCAN found none here, and the hybrids weren't tried."}, {"charge": "−1", "searched_as": "H⁻ on metal", "starting_structures": "43, of which 11 gave electrons to the conduction band and 13 went to another place or bonding", "hydrogen_is": "H on metal", "hydrogen": [{"nearest_O_Å": 2.56, "its_metals": "Ga at 1.53 Å (3 O)", "Bader_charge_e": -0.33}], "from_the_chosen_site_Å": 2.52, "film's_change": {"furthest_move": "Zn by 2.12 Å", "move_over_0.5_Å": "2 Zn, 2 O and 1 Ga", "bonds_broken": "1 Ga–O and 2 Zn–O", "bonds_made": "1 In–O and 3 Zn–O"}, "atoms_within_3.5_Å_xyz": "H 0.00 0.00 0.00; Ga 0.94 0.81 0.91; O -0.84 -0.28 -2.40; O -0.37 2.32 1.17; O 2.11 -0.56 -1.45; Ga 0.70 -1.32 -2.32; O 1.80 -0.43 2.09; Zn -1.77 2.36 -0.27; Ga -0.24 1.40 -2.75; O 0.09 -2.81 -1.47; O 1.33 2.10 -2.12; O 2.33 2.06 1.22", "H's_wavenumbers_cm⁻¹": [2001, 720, 542], "highest_filled_Kohn–Sham_level_with_over_8%_on_H,_where_near_or_over_the_valence_edge_eV": {"HSE06": -2.4, "DD-PBE0": -3.62, "HISS": -3.25, "HSE06, relaxed": -2.47}, "formation_energy_eV": {"r²SCAN": 1.05, "HSE06": 0.83, "DD-PBE0": 0.27, "HISS": 0.43, "HSE06, relaxed": 0.78}, "of_which_the_images'_correction_in_r²SCAN_eV": 0.11, "to_add_for_a_free_energy_eV": {"for its H, against 0.05 bar of H₂": {"100 °C": 0.32}}}, {"charge": "−1", "searched_as": "a hydroxyl beside two trapped electrons", "starting_structures": "89, of which 37 gave electrons to the conduction band, 26 went to another place or bonding and 1 trapped their charge elsewhere in the film", "hydrogen_is": "a hydroxyl", "hydrogen": [{"nearest_O_Å": 0.972, "next_O_Å": 2.28, "between_those_O_Å": 3.07, "nearest_O's_metals": "Zn at 2.01 Å (4 O), In at 2.26 Å (6 O), In at 2.29 Å (3 O)", "Bader_charge_e": 0.58}], "trapped_electrons": {"of_the_highest_filled_level": "In with 3 O has 28% (and gains 0.83 e), In with 4 O has 11% (and gains 0.27 e)", "closest_of_those_metals": "In–In at 2.92 Å, against 5.36 in the perfect film"}, "from_the_chosen_site_Å": 3.04, "film's_change": {"furthest_move": "In by 2.23 Å", "move_over_0.5_Å": "1 In, 1 Zn and 3 O", "bonds_broken": "2 In–O and 1 Zn–O", "bonds_made": "2 In–O and 3 Zn–O"}, "atoms_within_3.5_Å_xyz": "H 0.00 0.00 0.00; O -0.97 0.00 0.11; O 1.66 1.51 -0.41; O 0.75 0.15 2.24; Zn -1.46 1.94 0.20; Ga 1.38 1.66 1.45; In -1.14 -0.84 2.23; In -1.80 -1.73 -1.07; O 2.50 -1.36 -0.41; Ga 2.51 0.16 -1.39; O -1.50 -2.47 0.90; O -0.07 2.83 1.30; O -1.33 2.23 -1.78; Zn 0.58 2.67 -1.72; O 0.16 -2.75 -1.73; O 1.54 -0.17 -2.95; Zn 1.42 -3.02 -0.27; O -1.45 -0.74 -3.08", "H's_wavenumbers_cm⁻¹": [3636, 922, 695], "trapped_electrons'_Kohn–Sham_level_eV": {"r²SCAN": -0.71, "HSE06": -1.36, "DD-PBE0": -2.44, "HISS": -1.9, "HSE06, relaxed": -1.42}, "formation_energy_eV": {"r²SCAN": 0.33, "HSE06": 0.06, "DD-PBE0": -0.43, "HISS": -0.16, "HSE06, relaxed": 0.04}, "of_which_the_images'_correction_in_r²SCAN_eV": 0.07, "to_add_for_a_free_energy_eV": {"for its H, against 0.05 bar of H₂": {"100 °C": 0.44}}, "relaxed_at_+1,_in_r²SCAN_at_the_lower_cutoff": {"over_the_form_given_at_+1_eV": 0.52, "film's_furthest_atom_from_its_first_place_Å": 1.6}}], "level_(+1/−1)_from_the_conduction_edge_eV": {"r²SCAN": 0.6, "HSE06": 0.36, "DD-PBE0": -0.14, "HISS": 0.08, "HSE06, relaxed": 0.34}, "that_level_with_each_form_at_−1_eV": {"searched as H⁻ on metal": {"r²SCAN": 0.96, "HSE06": 0.74, "DD-PBE0": 0.21, "HISS": 0.37, "HSE06, relaxed": 0.7}, "searched as a hydroxyl beside two trapped electrons": {"r²SCAN": 0.6, "HSE06": 0.36, "DD-PBE0": -0.14, "HISS": 0.08, "HSE06, relaxed": 0.34}}, "stable_charge_at_the_conduction_edge,_before_any_hop": {"r²SCAN": "+1", "HSE06": "+1", "DD-PBE0": "−1", "HISS": "+1", "HSE06, relaxed": "+1"}, "those_methods_agree_on_it": false, "note_on_the_runs": "A run of rough relaxations has up to four, with the time of all and the steps of the longest.", "run_times": ["rough r²SCAN relaxations of a search, in our DFT code, 31 runs (168 to 169 atoms): 49 to 595 s each on 8 vCPUs (AMD EPYC).", "relaxations with a learned potential, and not DFT, 2 runs (169 atoms): 3 to 5 s each on one shared H100.", "r²SCAN relaxation and single point, in our DFT code, 5 runs (168 to 169 atoms): 240 to 544 s each on 8 vCPUs (AMD EPYC, Intel Xeon).", "single points in HSE06, DD-PBE0, HISS, with the search for lower states, in our DFT code, 3 runs (168 to 169 atoms): 46 to 62 s each on one H200.", "HSE06 relaxation and single point, in our DFT code, 3 runs (168 to 169 atoms): 22 to 30 s each on one H200.", "r²SCAN force constants by finite differences, in our DFT code, 3 runs (169 atoms): 345 to 712 s each on 8 vCPUs (AMD EPYC, Intel Xeon).", "the molecule H₂ in each method, in our DFT code (2 atoms): 47 s on one H200.", "rough r²SCAN relaxations of a search, in our DFT code, 25 runs (168 to 169 atoms): 241 to 3,426 s each on 4 vCPUs (AMD EPYC, Intel Xeon).", "single points in HSE06, DD-PBE0, HISS, with the search for lower states, in our DFT code (169 atoms): 49 s on one H100.", "HSE06 relaxation and single point, in our DFT code (169 atoms): 29 s on one H100.", "single points in r²SCAN, HSE06, DD-PBE0, HISS, with the search for lower states, in our DFT code (168 atoms): 127 s on one H200.", "single points in HSE06, with the search for lower states, in our DFT code (168 atoms): 38 s on one H200."]}